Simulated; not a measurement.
{"property": "capture of carriers at a defect's level", "host": "zinc-blende GaP", "formula": "GaP", "space_group": "F-43m", "defect": "Sb on a site of Ga", "symbol": "Sb_Ga", "level": "(+2/+1)", "series": ["Capture at the levels of Sb_Ga in zinc-blende GaP", "Capture at the (+2/+1) level of Sb_Ga in zinc-blende GaP, alone and with a neighbouring defect", "Capture at the (+2/+1) level of defects on a site of Ga in zinc-blende GaP", "Capture at the (+2/+1) level of Sb on a cation's site, in several hosts"], "method": "Every value is calculated by DFT, and not measured, in our plane-wave PAW DFT code. Each is under its method's name: the screened hybrid HSE06; DD-r²SCAN, which is r²SCAN with a share of 1/ε∞ = 0.107 of unscreened exact exchange; the middle-range hybrid HISS; or plain r²SCAN, whose gap is too narrow. The cell has 216 sites, on r²SCAN's lattice, with one mean-value k-point and smooth cutoffs centred on 300 eV (HSE06 and HISS) and 360 eV (DD-r²SCAN and r²SCAN). Each charge's start came from a search of many sites, shapes and spins in r²SCAN and HSE06. HSE06 relaxed those starts. To find two states that a downhill path joins, one charge's structure is then given the other charge and relaxed. Each method relaxed both states at those spins, and followed each along the line through the minima, with closed shells kept unpolarised. Lower electronic states were searched for at both minima's structures, and not at the other points. The points take a looser SCF tolerance than the default, which moved a test's energy by under 0.2 meV. Where the carrier leaves its orbital on the defect, the difference of the two curves is extended as a straight line. Levels have Kumagai and Oba's correction (Phys. Rev. B 89, 195205), and count from that method's own band edges. The ions beyond the cell are added, as a second vibration that a point charge displaces, to the relaxation energies, Huang–Rhys factors, light, barriers and cross-sections. Cross-sections follow Alkauskas, Yan and Van de Walle (Phys. Rev. B 90, 075202), on each method's anharmonic curves. All take HSE06's electron–phonon coupling with the bands within 26 meV of the edge, uncorrected for the cell's charge, and a point charge's Sommerfeld factor at HSE06's harmonic mean mass. That analysis is by our own code. There is no spin–orbit coupling, dispersion term, vibrational entropy or narrowing of the gap by vibrations.", "lab_check": {"result": "This kind missed most of the marks that were set before it was compared with measurements. Only its levels passed. The figures are HSE06's, mostly for Si, Ge and GaN, and no gate oxide or silicon nitride was checked.", "levels": "Passed in HSE06 and DD-r²SCAN, and missed in the other two. 55 of 57 were found, and missed by 0.13 eV on average (10% of the gap), and by up to 0.67. DD-r²SCAN's missed by 0.13, HISS's by 0.18 and r²SCAN's by 0.28. Differences within a host missed by 0.14 eV, which is 90% of their mean size, though those over 0.2 eV had the right sign in 93% of pairs. The only three in oxides (Ga₂O₃ and ZnO) were all about 0.4 eV too shallow (34 to 71% of their depth). HSE06's gaps of GaN and AlN are 8% too narrow, and the other hybrids' 5 to 16% too wide. Oxides' gaps may be further off.", "relaxation_energies": "Missed. 20 were too large by 0.17 eV on average (53% of the measured mean), as an offset and not a factor, and the other hybrids' were larger still. In GaN about 0.07 eV of that comes from how the measured ones are defined. Changes within a host were good to 28%, and those over 0.1 eV had the right sign in 96% of pairs. Ten phonon energies were 37% too low, largely as they leave out the ions beyond the cell.", "light": "Missed. All 16 energies were too low, by 0.45 eV on average (17%; DD-r²SCAN's missed by 12% and HISS's by 11%) and by up to 1.3 in ZnO, though changes over 0.2 eV within a host all had the right sign. Ten widths in GaN were within 11% on average, but their order was unreliable.", "cross_sections": "Missed badly. 30 of 44 got a value. The 16 that release under three times their relaxation energy were off by a median factor of 10, and by up to 10⁵. The other 14 were off by a median factor of about 6,000, and by up to 10¹⁰ or more, nearly all too low, as were all 7 at attractive centres.", "barriers": "Missed. The cross-sections' own had a value for only 11, which missed by 0.02 eV on average, or as much as their size. Of the 16 classical barriers on the curves, 8 were under 0.1 eV, and the rest were 0.12 to 2.3 eV. So a high barrier or a small cross-section here doesn't show that the real capture is slow."}, "known_error": "A random sample, of 69 levels of 25 defects, was repeated in HSE06 in a cell about twice as large, at one k-point. In gaps over 2 eV the levels moved by 0.3% of the gap on average, the relaxation energies by 1.5% of their mean and the barriers by 5% of theirs. In narrower gaps those were 1.3%, 7% and 27%, the last mostly in a few cases. Cross-sections typically moved under twofold, but at worst by over 10⁵ (in Ge). By the later, fuller set of those repeats, about one in nine distances between the minima, and one in seven Huang–Rhys factors, moved by 10% or more. Searching 26 crossings in all coordinates changed their barriers by about 20% of their mean, and lowered 5 by over 0.1 eV. In a small cell, VASP's HSE06 repeated 172 sums of the two relaxation energies to 0.3% of their mean in the wider gaps, and to 0.5% in the narrower. In one more it ended in another electronic state, and was 55% higher. A barrier that rests on an extended curve is rough. Searching 47 defects again, with three times the random moves, found a state that was over 0.1 eV lower at 5 of their 154 stable charges (3%), all in oxides.", "definitions": "Q is the mass-weighted distance along the straight line from the higher charge's minimum (x = 0) to the lower's (x = 1). A charge's relaxation energy is its energy at the other's structure above its own minimum. Its phonon energy is from the cell's curvature along Q about that minimum, and its Huang–Rhys factor counts the phonons in its relaxation. A barrier on the curves is the least classical energy at which the two states meet, with the carrier at its band's edge. Tunnelling or a crossing off the line can make a real activation energy far lower, and a repulsive centre's field adds to it. Marcus's is (released − λ)²/4λ, for the mean relaxation energy λ, where the two are within twofold. A capture is inverted if it releases more than the final charge's relaxation energy. Light's energies are vertical ones, between the level and that band's edge. They're given where they lie in the gap and both charges keep the carrier on the defect, and don't show that it glows. A width is at half height, for a Gaussian. It takes one vibration along the line for all those in the cell, and so is narrower than they would give wherever soft and stiff ones both take part. A cross-section is for direct capture by many phonons alone, into one final structure, and is the coefficient over √(3kT/m), with the density-of-states mass. It leaves out capture through excited or hydrogen-like states, other vibrations, Auger capture and light, so a real one can be far larger. The carrier is taken to be in its band, though many oxides trap holes by themselves. A host's atom between the sites, with an empty site beside it, has sometimes just swung aside by about 1 Å, with its bonds whole. A small v is a vacancy.", "notes_with_values_in_HSE06_unless_they_name_another_method": ["Some of these results are doubtful; see the notes after them."], "band_gap_eV": {"HSE06": 2.26, "DD-r²SCAN": 2.35, "HISS": 2.54, "r²SCAN": 1.85}, "level_above_valence_band_eV": {"HSE06": 1.08, "DD-r²SCAN": 1.04, "HISS": 1.35, "r²SCAN": 0.72}, "distance_between_the_minima_u½Å": {"HSE06": 1.79, "DD-r²SCAN": 1.83, "HISS": 2.01, "r²SCAN": 1.66}, "longest_move_of_an_atom_Å": {"HSE06": 0.12, "DD-r²SCAN": 0.12, "HISS": 0.13, "r²SCAN": 0.11}, "part_of_each_relaxation_energy_from_ions_beyond_the_cell_eV": 0.02, "states": [{"charge": 2, "net_spin_μB": 0, "structure_in_HSE06": "One Sb lies on a 4-fold site of Ga, with 4 P at 2.49 Å.", "relaxation_energy_eV": {"HSE06": 0.27, "DD-r²SCAN": 0.28, "HISS": 0.32, "r²SCAN": 0.25}, "phonon_energy_meV": {"HSE06": 26, "DD-r²SCAN": 26, "HISS": 26, "r²SCAN": 27}, "Huang_Rhys_factor": {"HSE06": 10.0, "DD-r²SCAN": 10.0, "HISS": 12.0, "r²SCAN": 8.9}}, {"charge": 1, "net_spin_μB": 1, "structure_in_HSE06": "One Sb lies on a 4-fold site of Ga, with 4 P at 2.55 to 2.58 Å.", "relaxation_energy_eV": {"HSE06": 0.26, "DD-r²SCAN": 0.27, "HISS": 0.3, "r²SCAN": 0.25}, "phonon_energy_meV": {"HSE06": 25, "DD-r²SCAN": 25, "HISS": 24, "r²SCAN": 26}, "Huang_Rhys_factor": {"HSE06": 10.0, "DD-r²SCAN": 10.0, "HISS": 12.0, "r²SCAN": 9.1}}], "electron_capture": {"reaction": "Sb_Ga(+2) + e⁻ → Sb_Ga(+1)", "centre": "attractive", "energy_released_eV": {"HSE06": 1.18, "DD-r²SCAN": 1.32, "HISS": 1.19, "r²SCAN": 1.13}, "barrier_rests_on_an_extended_curve_in": "HSE06, DD-r²SCAN, HISS and r²SCAN", "Marcus's_barrier_eV": {"HSE06": 0.77, "DD-r²SCAN": 0.98, "HISS": 0.63, "r²SCAN": 0.79}, "emitted_light_eV": {"HSE06": 0.92, "DD-r²SCAN": 1.05, "HISS": 0.9, "r²SCAN": 0.89}, "its_width_at_0_K_eV": {"HSE06": 0.2, "DD-r²SCAN": 0.2, "HISS": 0.2, "r²SCAN": 0.19}, "absorbed_light_that_frees_the_carrier_eV": {"HSE06": 1.45, "DD-r²SCAN": 1.6, "HISS": 1.51, "r²SCAN": 1.38}, "doubts_on_the_cross_section": "In HSE06 the capture releases over three times its relaxation energy, where one vibration gives far too little, and other routes usually take over. An attractive centre often captures much faster through its hydrogen-like states.", "direct_multiphonon_cross_section_at_300_K_cm²": {"HSE06": 1.7e-23, "DD-r²SCAN": "under 1e-24", "HISS": 2.7e-23, "r²SCAN": 8.1e-23}, "in_HSE06": {"coupling_eV_per_u½Å": 0.032, "coupling_taken_at": "Sb_Ga(+1)", "Sommerfeld_factor_at_300_K": 16.0, "coefficient_at_300_K_cm³_per_s": 3.1e-16, "cross_section_cm²": {"150 K": "under 1e-24", "450 K": 5.6e-22}, "its_activation_energy_near_300_K_eV": 0.21}}, "hole_capture": {"reaction": "Sb_Ga(+1) + h⁺ → Sb_Ga(+2)", "centre": "repulsive", "energy_released_eV": {"HSE06": 1.08, "DD-r²SCAN": 1.04, "HISS": 1.35, "r²SCAN": 0.72}, "Marcus's_barrier_eV": {"HSE06": 0.61, "DD-r²SCAN": 0.52, "HISS": 0.88, "r²SCAN": 0.22}, "emitted_light_eV": {"HSE06": 0.81, "DD-r²SCAN": 0.75, "HISS": 1.03, "r²SCAN": 0.47}, "its_width_at_0_K_eV": {"HSE06": 0.2, "DD-r²SCAN": 0.2, "HISS": 0.22, "r²SCAN": 0.19}, "absorbed_light_that_frees_the_carrier_eV": {"HSE06": 1.34, "DD-r²SCAN": 1.31, "HISS": 1.65, "r²SCAN": 0.96}, "doubts_on_the_cross_section": "In HSE06 the capture releases over three times its relaxation energy, where one vibration gives far too little, and other routes usually take over.", "direct_multiphonon_cross_section_at_300_K_cm²": {"HSE06": 3.7e-24, "DD-r²SCAN": 2.7e-23, "HISS": "under 1e-24", "r²SCAN": 7.4e-20}, "in_HSE06": {"coupling_eV_per_u½Å": 0.0047, "coupling_taken_at": "Sb_Ga(+2)", "Sommerfeld_factor_at_300_K": 0.043, "coefficient_at_300_K_cm³_per_s": 5.2e-17, "cross_section_cm²": {"150 K": "under 1e-24", "450 K": 2.1e-22}, "its_activation_energy_near_300_K_eV": 0.26}}, "agreement_between_methods": {"the_level_lies": {"in the gap's lower half": "HSE06, DD-r²SCAN and r²SCAN", "in the gap's upper half": "HISS"}, "the_lower_barrier_on_the_curves_is": {"the hole's": "HSE06, DD-r²SCAN, HISS and r²SCAN"}, "the_electron's_capture_is": {"inverted": "HSE06, DD-r²SCAN, HISS and r²SCAN"}, "the_hole's_capture_is": {"inverted": "HSE06, DD-r²SCAN, HISS and r²SCAN"}, "range_of_λ_among_the_hybrids_as_percent_of_its_mean": 14}, "atoms_in_HSE06": {"orbital_that_takes_the_carrier": "By Löwdin's projections at x = 0.5 and one k-point, which can make like atoms differ, it has 21% on Sb1 (mostly s), 15% on P2 (mostly p), 15% on P3 (mostly p), 15% on P1 (mostly p) and 10% on P4 (mostly p), and 5% on the half of the atoms that is furthest from the defect.", "bonds_and_near_distances_that_change_most_Å_from_+2_to_+1": ["P2–Sb1 2.487 → 2.580", "P3–Sb1 2.487 → 2.579", "P1–Sb1 2.487 → 2.578", "P4–Sb1 2.488 → 2.548", "Ga2–P2 2.410 → 2.363", "Ga1–P3 2.409 → 2.363"], "columns": "atom | place at x = 0, in Å from the defect's middle | move to x = 1, in Å | moments at x = 0 and 1, in μB | Bader charges likewise", "nearest_atoms": ["Sb1 | 0.00 0.00 0.00 | 0.04 -0.04 0.04 | 0.00 0.12 | 0.86 0.82", "Ga1 | -0.05 -2.78 -2.77 | 0.02 -0.01 -0.01 | 0.00 0.01 | 0.97 0.97", "Ga2 | -0.05 2.77 2.78 | 0.02 0.01 0.01 | 0.00 0.01 | 0.97 0.97"]}, "curves_in_HSE06": {"columns": "x | Q in u½Å | the cell's energy in eV above its own minimum, of Sb_Ga(+2) | of Sb_Ga(+1). Brackets mark a point that the curve leaves out, as one charge's electrons are changing their state there or before it, and a dash one that wasn't obtained.", "points": ["-2.91 | -5.20 | 2.615 | –", "-2.18 | -3.90 | 1.415 | (2.329)", "-1.47 | -2.62 | 0.615 | 1.453", "0.00 | 0.00 | 0.000 | 0.239", "0.25 | 0.45 | 0.016 | 0.134", "0.50 | 0.89 | 0.064 | 0.059", "0.75 | 1.34 | 0.143 | 0.015", "1.00 | 1.79 | 0.250 | 0.000", "1.77 | 3.16 | 0.749 | 0.137", "2.61 | 4.67 | 1.562 | 0.590", "3.51 | 6.27 | 2.678 | 1.385", "4.49 | 8.02 | 4.144 | 2.578"]}, "host_crystal": {"primitive_cell_Å": ["2.7260 -2.7260 0.0000", "-2.7260 0.0000 -2.7260", "2.7260 2.7260 0.0000"], "supercell_matrix": [[-3, -6, -3], [-3, 0, 3], [-3, 0, -3]], "nearest_image_Å": 16.4, "means_over_directions_in_r²SCAN": {"optical_permittivity": 9.38, "static_permittivity": 11.4, "mean_longitudinal_optical_phonon_meV": 49}, "masses_of_one_band_and_valley_in_HSE06": {"electron": {"density_of_states": 0.38, "harmonic_mean": 0.3}, "hole": {"density_of_states": 0.66, "harmonic_mean": 0.23}}}, "notes_on_the_results": {"notes_with_values_in_HSE06_unless_they_name_another_method": ["In this host bonds that should be equal can come out slightly unequal. "]}, "run_times": ["HSE06 relaxation and search for lower electronic states in our DFT code, 3 runs (216 atoms): 21 to 34 s each on one H100.", "HSE06 in our DFT code: both charges' relaxations, the points of both curves, and the searches for lower electronic states (216 atoms): 242 s on one H100.", "HSE06 relaxation of the perfect supercell, and band edges in the primitive cell, in our DFT code (216 atoms): 12 s on one H100.", "HSE06 electron–phonon couplings with the band edges in our DFT code (216 atoms): 251 s on one H100.", "DD-r²SCAN in our DFT code: both charges' relaxations, the points of both curves, and the searches for lower electronic states (216 atoms): 325 s on one H100.", "DD-r²SCAN relaxation of the perfect supercell, and band edges in the primitive cell, in our DFT code (216 atoms): 23 s on one H200.", "HISS in our DFT code: both charges' relaxations, the points of both curves, and the searches for lower electronic states (216 atoms): 257 s on one H100.", "HISS relaxation of the perfect supercell, and band edges in the primitive cell, in our DFT code (216 atoms): 26 s on one H100.", "r²SCAN in our DFT code: both charges' relaxations, the points of both curves, and the searches for lower electronic states (216 atoms): 1,698 s on 32 vCPUs (AMD EPYC 9755).", "r²SCAN relaxation of the perfect supercell, and band edges in the primitive cell, in our DFT code (216 atoms): 112 s on 32 vCPUs (Intel Xeon)."]}